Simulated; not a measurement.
{"title": "A matched pair for the selective deposition of HfO₂: Hf(OiPr)₄, with no inhibitor, on Cu(111) and on Al₂O₃", "precursor": "Hf(OiPr)₄ [tetraisopropoxohafnium]", "series": ["Selective deposition: each precursor, with no inhibitor, on two surfaces. The first is bare Cu(111), and the second is amorphous Al₂O₃ with 7.2 OH per nm²", "Selective deposition: Hf(OiPr)₄ [tetraisopropoxohafnium], with no inhibitor, on two surfaces. The first is bare Cu(111), and the second is each member in turn"], "method": "Plane-wave PAW DFT, on periodic slabs. Learned potentials quenched any glass and proposed the poses and paths, and r²SCAN+rVV10 refined the lowest, so it gives the structures, bond lengths and charges. The other functionals' energies are single points on those structures, with hybrids only where the slab has a gap. A lower pose or path may exist, and only a few sorts of first reaction were searched.", "known_errors": "Such calculations failed our test of whether they predict a measured selectivity. A kinetic rule, which we fixed beforehand, turned their energies into a call of growth on one surface, on the other, or with no selectivity. It was right for 22 of 50 published cases (44%), where always saying “no selectivity” is right for 25. Of the 25 selective cases it got 6 and had 3 backwards, and it called 9 of the other 25 selective. Where all the functionals agreed it was right for 19 of 38. On 24 further cases it got 11, as does that same guess. This tests the slabs, the energies and that rule together, and says nothing of any one energy's accuracy. The simpler comparisons of rates that are given here weren't tested themselves, and neither they nor the methods' agreement should be read as a forecast of whether or where a film grows. Each surface is one small, ideal patch, which is taken to stay as it is. A rate is that of the most reactive site that was found, however scarce, so a face with few such sites can seem as reactive as one with many. Steps, grain boundaries, dirt, later reactions, the precursor's decomposition in the gas and the growth of nuclei are left out, so a ratio of first steps' rates isn't a film's selectivity. This method's transition states missed our check against measurements: r²SCAN+rVV10 put 18 of 19, mostly of small molecules on silicon and metals, lower against the gas than experiments do, and was off by 0.38 eV on average (76% of their mean size, or 3.7 decades in a rate at 250 °C), and rev-vdW-DF2 by 0.30 eV (59%). A second check judged r²SCAN+rVV10's mean errors by pass marks that we fixed beforehand. Its measurements are mostly of small molecules, and its desorptions mostly of weakly bound ones, near 200 K. The 55 free-energy barriers to desorption from metals were 22% off, mostly too high, which passes, but is no better than guessing one value for all (rev-vdW-DF2 was 30% off, mostly too low, and misses). Without Au and Ag r²SCAN+rVV10's error is 32%, which would miss. The 31 on bare oxides and graphite were 18% off, which passes (rev-vdW-DF2 was 29% off, and misses). The 20 prefactors of desorption were 1.5 decades off, mostly too high, which only just passes, but is no better than guessing one value for all. The 16 free-energy barriers to a first reaction on metals were 26% off, mostly too low, which misses (rev-vdW-DF2 was 26% off, mostly too low, and misses). The 14 free-energy barriers to a layer's decomposition on metals were 51% off, mostly too high, which misses, and is no better than guessing one value for all (rev-vdW-DF2 was 50% off, and misses). The worst was four times too high, in a perfect layer that left its fragments no free site, and 3 more layers gave no value. The 10 chances that a precursor reacts at a collision were 4.2 decades off, too high in 8, which misses, and is no better than guessing one value for all (rev-vdW-DF2 was 4.0 decades off, too high in 8, and misses). About half of those references are our estimates from the dose that saturates a face, whereas the calculation is for its best site. The 12 chances that H₂ or CH₄ reacts at a collision with a metal were 1.6 decades off, too high in 12, which passes (rev-vdW-DF2 was 1.0 decades off, too high in 10, and passes). The 43 full layers' densities were 27% off, which misses. On metals the outcome was right for 42 of 43 molecules that react on heating, and 18 of 27 that leave whole, which misses. Another 5 of its slowest cases hadn't ended. No rate was checked for a precursor of Mo, Ru or Hf, on a native oxide, or for any precursor on a layer. The Al₂O₃ slab isn't in its lowest form. The values here count from the slab as it was prepared, unless they say otherwise.", "definitions": "Energies are electronic ones, in eV, with no zero-point term. A binding energy, a top and a reaction energy count from the surface and the molecule apart, and are negative where they lie lower. A reaction's top is its highest saddle, or what stands in for one, and its products may lie higher still. Its barrier is that top above the whole molecule's bound state, as it's given. No barrier was searched between that state and the gas or a path's start, so the desorption barrier is taken as the binding's size. A reaction's values are those of the site where its path was followed, and its product may lie lower at another. A table of the fastest reaction's rates takes each method's own fastest at each temperature. A star marks what is bound to the surface, and ·H a molecule or ligand that has taken up a hydrogen.", "rates": {"about": "Rates are by transition-state theory, from each named method's energies on r²SCAN+rVV10's structures, with a value for each temperature. The spread is the range of the methods' logarithms. rev-vdW-DF2 and optB88-vdW are close kin, so their agreement shows little. Gases are ideal, with their translation, rigid rotation, symmetry number and spin. Calculated vibrations are r²SCAN+rVV10's harmonic ones, of the whole molecule and of the surface's light atoms that it engages. A small imaginary one counts as real, and any under 50 cm⁻¹ is raised to that. Estimated vibrations come from a rule of ours, which turns a gas's rigid motions into soft vibrations and is fitted to calculated ones, so their prefactors are only typical ones. On 919 calculated states, most of them outside that fit, it misses the free energy's thermal part by 12% on average (about 13-fold in a rate at 280 °C), and by far more with bulky ligands, so it's shifted to match a like calculated state where there is one. Every site is taken to cover 0.2 nm², to match the calculated one, to ignore its neighbours and to trap each molecule that strikes it while it's empty. Desorption follows from that by detailed balance. “At once” marks a constant over kT/h, about 10¹³ s⁻¹, where this theory fails and no spread is given. A reaction's rate is how fast an unreacted site is converted for good, if that were its only reaction. A product can fall back until its by-product leaves, or until a further step uses it up, which is assumed to take a second. Only the time that a site spends unreacted is counted, so a rate can exceed that step's. An H atom that splits off an arriving molecule on a metal is assumed not to return. The rate includes the wait for a molecule, so it can't exceed the collisions, and methods that all reach that limit may still differ on the barrier. Tunnelling, other conformers and a weakly bound molecule's free gliding are left out, so the spread isn't the whole error. These are single steps on an ideal face, and not rates of growth.", "celsius": [150, 250, 350], "pressures_Pa": {"precursor": 10}}, "surfaces": {"Cu(111)": {"is": "bare Cu(111)", "work_function_eV": {"r²SCAN+rVV10": 4.94}}, "Al₂O₃": {"is": "amorphous Al₂O₃ with 7.2 OH per nm²", "note": "This is one patch of 1.1 nm² of one glass, whose sites differ from each other and from other patches'.", "slab's_band_edges_from_the_vacuum_eV": {"r²SCAN+rVV10": {"highest_filled": -6.72, "lowest_empty": -2.13}, "HSE06-D3(BJ)": {"highest_filled": -7.6, "lowest_empty": -1.92}}}}, "precursor_on_the_clean_surfaces": {"Cu(111)": {"cell": "1.48 nm², 108 atoms before the gas, 3×3 k-points and 540 eV", "whole_molecule": {"held_by": "2 bonds between its O and the face's Cu and 3 bonds between its Hf and the face's Cu", "shortest_distances_Å": {"its O to the face's Cu": 2.12, "its Hf to the face's Cu": 3.16}, "its_most_stretched_bond": "Hf–O, by 4%", "bader_charge_of_the_bound_molecule_e": -0.06, "binding_energy_eV": {"r²SCAN+rVV10": -1.99, "rev-vdW-DF2": -1.39, "optB88-vdW": -1.7, "spread": "0.60 eV (30%)"}, "vibrations": "calculated", "desorption": {"log10_prefactor_per_second_at_250_C": 19.8, "log10_rate_constant_per_second": {"r²SCAN+rVV10": [-3.6, 0.9, 3.9], "rev-vdW-DF2": [3.6, 6.7, 8.8], "optB88-vdW": [-0.1, 3.7, 6.2], "spread": [7.2, 5.8, 4.9]}}}, "fastest_reaction_by_r²SCAN+rVV10_at_250_C": {"equation": "Hf(OiPr)₄ → C₁₂H₂₇HfO₄* + H*, by C–H scission", "doubts": ["Some of these results are doubtful; see the notes after them."], "sort": "scission of one of its C–H bonds", "lengths_at_its_top_Å": {"C–H, parting": 1.74}, "bader_charge_of_the_gas's_atoms_at_its_end_e": 0.19, "barrier_eV": {"r²SCAN+rVV10": 0.97, "rev-vdW-DF2": 0.99, "optB88-vdW": 1.01, "spread": "0.04 eV (4%)"}, "top_eV": {"r²SCAN+rVV10": -1.02, "rev-vdW-DF2": -0.4, "optB88-vdW": -0.69, "spread": "0.62 eV (61%)"}, "reaction_energy_eV": {"r²SCAN+rVV10": -1.32, "rev-vdW-DF2": -0.68, "optB88-vdW": -0.97, "spread": "0.64 eV (48%)"}, "vibrations": "calculated", "log10_prefactor_per_second_at_250_C": 12.4, "notes_on_the_results": {"doubts": ["By r²SCAN+rVV10 at 250 °C its H could return within a second, so its rate holds only if that H is carried off."]}}, "log10_rate_of_the_fastest_reaction_per_site_per_second": {"r²SCAN+rVV10": [2.7, 3.9, 4.0], "rev-vdW-DF2": [2.3, 1.7, 0.9], "optB88-vdW": [2.2, 3.7, 3.2], "spread": [0.5, 2.2, 3.1]}, "other_reactions": [{"equation": "Hf(OiPr)₄ → Hf(OiPr)₃* + OiPr*", "r²SCAN+rVV10": {"top_eV": -1.44, "reaction_energy_eV": -1.75}, "notes_on_the_results": {"doubts": ["At 250 °C its product mostly falls back."]}}]}, "Al₂O₃": {"cell": "2.22 nm², 222 atoms before the gas, 1×1 k-points and 540 eV", "doubts": ["Some of these results are doubtful; see the notes after them."], "whole_molecule": {"held_by": "1 bond between its O and the face's Al and 3 bonds between its Hf and the face's O", "shortest_distances_Å": {"its O to the face's Al": 1.83, "its Hf to the face's O": 2.35}, "its_most_stretched_bond": "Hf–O, by 18%", "bader_charge_of_the_bound_molecule_e": -0.09, "binding_energy_eV": {"r²SCAN+rVV10": -2.81, "rev-vdW-DF2": -2.32, "optB88-vdW": -2.82, "HSE06-D3(BJ)": -2.76, "ωB97M-V": -2.98, "spread": "0.66 eV (23%)"}, "vibrations": "calculated", "desorption": {"log10_prefactor_per_second_at_250_C": 22.8, "log10_rate_constant_per_second": {"r²SCAN+rVV10": [-9.3, -3.1, 1.0], "rev-vdW-DF2": [-3.4, 1.6, 5.0], "optB88-vdW": [-9.4, -3.2, 0.9], "HSE06-D3(BJ)": [-8.6, -2.6, 1.4], "ωB97M-V": [-11.3, -4.8, -0.4], "spread": [7.9, 6.4, 5.4]}}}, "fastest_reaction_by_r²SCAN+rVV10_at_250_C": {"equation": "O–H* + Hf(OiPr)₄ → O–Hf(OiPr)₃* + iPrOH", "doubts": ["Some of these results are doubtful; see the notes after them."], "sort": "exchange of its OiPr with the face's O–H", "lengths_at_its_top_Å": {"O–H, parting": 1.27, "H–O, forming": 1.19, "O–Hf, forming": 2.16}, "barrier_eV": {"r²SCAN+rVV10": 0.44, "rev-vdW-DF2": 0.3, "optB88-vdW": 0.38, "HSE06-D3(BJ)": 0.45, "ωB97M-V": 0.62, "spread": "0.32 eV (73%)"}, "top_eV": {"r²SCAN+rVV10": -2.37, "rev-vdW-DF2": -2.02, "optB88-vdW": -2.44, "HSE06-D3(BJ)": -2.3, "ωB97M-V": -2.36, "spread": "0.42 eV (18%)"}, "reaction_energy_with_the_by_product_in_the_gas_eV": {"r²SCAN+rVV10": -2.13, "rev-vdW-DF2": -1.74, "optB88-vdW": -2.1, "HSE06-D3(BJ)": -2.2, "ωB97M-V": -2.29, "spread": "0.55 eV (26%)"}, "desorption_barrier_of_the_by_product_eV": {"r²SCAN+rVV10": 0.79, "rev-vdW-DF2": 0.67, "optB88-vdW": 0.84, "HSE06-D3(BJ)": 0.71, "ωB97M-V": 0.81, "spread": "0.17 eV (22%)"}, "vibrations": "calculated", "log10_prefactor_per_second_at_250_C": 12.5, "notes_on_the_results": {"doubts": ["Its top is that of an earlier step, on the one way that DFT traced back from its path's start, and another way might be lower."]}}, "log10_rate_of_the_fastest_reaction_per_site_per_second": {"r²SCAN+rVV10": [4.1, 4.1, 4.0], "rev-vdW-DF2": [4.1, 4.1, 4.0], "optB88-vdW": [4.1, 4.1, 4.0], "HSE06-D3(BJ)": [4.1, 4.1, 4.0], "ωB97M-V": [4.1, 4.1, 4.0], "spread": [0.0, 0.0, 0.0]}, "other_reactions": [{"equation": "Hf(OiPr)₄ → Hf(OiPr)₃* + OiPr*", "doubts": ["Some of these results are doubtful; see the notes after them."], "r²SCAN+rVV10": {"top_eV": -2.71, "reaction_energy_eV": -2.99}, "notes_on_the_results": {"doubts": ["At 250 °C its product mostly falls back.", "Its top has no imaginary vibration among the atoms that were moved, so it's very flat, or needs more of the face to move.", "Its saddle is very loose, or another motion's."]}}], "notes_on_the_results": {"doubts": ["One of the face's protons moved to, or well towards, another atom under the bound molecule. The binding includes that, and no barrier to it was searched for."]}}}, "comparison": {"about": "These are calculated steps on ideal slabs, and no forecast of whether or where a film grows, even where the methods agree. A rule that we built on such steps called 22 of 50 published cases of selective deposition rightly (44%), where always saying “no selectivity” gets 25. What follows comes from the same states as the rates above. The precursor's uptake is how often an empty site gains it for at least a second. Where the bound molecule stays that long, every collision is assumed to count, less any that a calculated saddle before that state turns back. Otherwise it's the collisions times the chance of its likeliest reaction that leaves its central atom there. It has a range where a product can fall back or carry that atom off, or where the whole molecule, if it ignored its neighbours, would fill most sites but leaves within a second, as the further step that uses that state up takes a second or no time. Where r²SCAN+rVV10 has a by-product leave within that second, its calculated exit is the further step, and gives no range.", "log10_of_the_precursor's_uptake_on_Cu(111)_over_that_on_Al₂O₃": {"r²SCAN+rVV10": [0.0, 0.0, 0.0], "rev-vdW-DF2": ["-1.2 to 0.0", "-2.4 to -0.7", "-3.1 to -1.7"], "optB88-vdW": [0.0, -0.1, -0.8], "spread": [1.2, 2.4, 3.1]}, "at_250_C": "By r²SCAN+rVV10, on Cu(111) the precursor is taken up by reacting (Hf(OiPr)₄ → C₁₂H₂₇HfO₄* + H*, by C–H scission), at about 10^4 s⁻¹. On Cu(111) that holds only if the H that it loses doesn't return, which is unlikely unless it reacts further, as the step is uphill in free energy even with that H gone as H₂. On Al₂O₃ the precursor binds by 2.8 eV and stays, and is assumed to be taken up at every collision, which is an upper limit, as any barrier on its way in is left out. Its calculated uptake is within tenfold on the two by r²SCAN+rVV10 and optB88-vdW, but left undecided between the two by rev-vdW-DF2. It's over 1 s⁻¹ on both by all 3 methods."}, "run_times": {"about": "Measured hours of all the calculations that this pair draws on, most of which other records share. A card is a GPU.", "programs": ["dft", "dft", "PET-MAD-S 1.6.0", "dft-python", "simple-dftd3 1.7"], "r²SCAN+rVV10": {"core_hours": 2672.36}, "rev-vdW-DF2": {"core_hours": 97.69}, "optB88-vdW": {"core_hours": 112.03}, "HSE06-D3(BJ)": {"core_hours": 38.15, "card_hours": 0.01}, "ωB97M-V": {"core_hours": 615.69, "card_hours": 0.02}, "searches, and other runs": {"core_hours": 650.47, "card_hours": 0.14}}}